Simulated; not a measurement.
{"material": "amorphous SiO₂/largely crystalline HfO₂ with an oxide layer of 75% Dy and 25% Na", "family": "dipole layers between amorphous silica and largely crystalline hafnia", "design": {"dopant": "Na", "codopant": "Dy", "share": 75}, "added_cations_1e14_per_cm2": {"Dy": 5.44, "Na": 1.81}, "method": "Learned potentials made this structure. NEP89 quenched the two films, and PET-MAD relaxed them, and then, with every mass set to 25 u, melted the middle of the stack at 5000 K, held it at 3200 K for 4.5 ps, cooled it to 1400 K in 9 ps and then to 100 K, and relaxed it. r²SCAN in our DFT code at 500 eV (PAW, Γ point, dipole correction) then relaxed it for up to 12 steps, towards 0.12 eV/Å. Atoms tagged 0 stayed where the potentials put them, and those tagged 2 moved as one body. The undoped stacks' and crystalline oxides' values were calculated beforehand in our DFT code, with the same PAW files. A threshold shift is the vacuum step of a blank, which is the same stack with a layer of HfO₂, less this stack's. The learned potential is poor for open 4f shells, so it melted Y in place of Dy, and only the DFT relaxation tells the two apart. There Dy is trivalent, with its 4f electrons held in the core, so their levels are left out of the gap.", "check_against_measurements": "This method missed its check: for six elements, differences between mean shifts were 0.32 V off, where 0.25 was allowed and predicting no change gives 0.44. That supports a large change's direction, and not its size. The other quantities are unchecked. Measured with Dy alone, in other stacks: about −0.25 V from a 1 nm cap, of which an unknown share reached the interface (Van Elshocht et al., Journal of Vacuum Science and Technology B 27, 209, 2009). No measured shift was compared for Na.", "limits": "There is no silicon channel, gate metal or fixed charge, and the layer was put at the interface by hand. The potentials have no explicit long-range electrostatics. PET-MAD's energies favour large dipoles more than r²SCAN's do, so it probably exaggerates differences between layers. The slab's free faces can set its gap. The melt's height is fixed by an assumed volume for each oxide, which the added thickness mostly repeats.", "note": "This is one small glass. Its step scatters from glass to glass by 0.6 to 1.2 V, depending on the layer, so only the mean of many is a prediction. A state's shares are as our DFT code divides it among the atoms, and another division would give other shares.", "caution": "Some of these results are doubtful; see the notes after them.", "zero_of_the_shifts": "The blank only adds HfO₂ to HfO₂, which should shift nothing, yet its vacuum step lies 0.26 ± 0.05 V from that of the stack with no layer, for an unknown cause. So the zero of these shifts is unsure by about that much, and those from the blank were mostly more negative than the measured ones.", "threshold_shift_of_all_cells_V": {"mean": -0.84, "standard_error": 0.089, "cells": 127, "mean_from_the_stack_with_no_layer": -0.579}, "r2SCAN": {"vacuum_step_hafnia_less_silica_eV": -2.551, "slab_gap_eV": 3.747, "highest_filled_state_shares": {"Si": 0.01, "O": 0.95, "Hf": 0.0, "Na": 0.0, "Dy": 0.04}, "lowest_empty_state_shares": {"Si": 0.0, "O": 0.4, "Hf": 0.59, "Na": 0.0, "Dy": 0.01}, "threshold_shift_V": 0.857, "largest_force_left_eV_per_angstrom": 1.077, "dopants": {"Dy": {"effective_coordination_number": 4.89, "oxygen_bond_angstrom": 2.233, "share_of_its_oxygens_on_Si": 0.58, "share_of_its_oxygens_on_Hf": 0.58}, "Na": {"effective_coordination_number": 4.21, "oxygen_bond_angstrom": 2.481, "share_of_its_oxygens_on_Si": 0.75, "share_of_its_oxygens_on_Hf": 0.38}}, "Si_O_Si_bridges": 39, "oxygens_on_one_Si": 18, "O_O_bonds": 0}, "structure_from_the_learned_potentials": {"cell_angstrom": [10.5, 10.5, 29.0], "elements": "Si O O O O O Si O O O O O Si Si O Si O O O Si O O O Si O Si Si Si O O Si Si O Si Si Si O O O Si Si O Si O O Si O O O O O Si O Si O O O O Si O Si O Si O O O O O O O O O O O O O O O Hf Hf O O O O O Hf Hf Hf Hf O O O O O O O Hf O Hf Hf O Hf O Hf Hf O O O O O Hf O O O O O O Hf O O O Hf O O Hf Hf O Hf O O Hf O Hf Hf O Hf O O O O O O Hf Hf O Na O O Dy O Dy O Na Dy O Dy O O O Dy Dy O", "tags": "110111110011111110000100100001110110001000001000001010101010001011100111111222121221212111212211212222212221112112122112121111122212212211122211111111111111111111", "positions_angstrom": [[6.182, 6.265, 13.114], [5.397, 9.456, 15.595], [5.498, 1.942, 7.816], [4.749, 3.336, 15.386], [9.59, 0.554, 13.876], [4.65, 6.632, 10.029], [3.075, 6.519, 9.65], [6.022, 5.365, 16.556], [8.62, 5.064, 6.717], [3.021, 6.167, 8.023], [2.355, 0.048, 11.276], [7.675, 2.545, 12.379], [5.488, 7.868, 10.685], [8.646, 0.637, 15.136], [0.275, 4.678, 9.667], [3.113, 3.873, 15.361], [9.736, 6.516, 11.349], [2.45, 4.68, 5.814], [6.457, 4.384, 8.046], [3.416, 8.642, 6.278], [3.221, 0.674, 7.456], [8.476, 5.959, 9.111], [1.993, 8.897, 7.074], [6.089, 3.212, 6.994], [8.15, 9.687, 15.887], [8.752, 9.887, 7.339], [2.376, 6.126, 6.508], [6.188, 8.374, 7.829], [5.011, 3.895, 5.991], [4.012, 1.52, 9.902], [1.307, 4.237, 10.868], [2.901, 8.99, 11.361], [9.232, 0.253, 6.039], [9.956, 6.121, 9.787], [5.463, 3.892, 16.752], [0.744, 7.982, 7.6], [3.233, 3.182, 7.809], [9.786, 8.64, 7.511], [0.463, 7.23, 9.069], [7.53, 5.58, 7.833], [8.826, 3.444, 6.618], [0.48, 1.343, 7.657], [0.002, 1.269, 6.097], [3.533, 9.895, 5.247], [2.463, 5.4, 10.674], [3.462, 3.5, 6.21], [7.404, 2.807, 6.146], [4.726, 8.61, 7.211], [8.807, 0.345, 8.658], [3.287, 2.171, 5.303], [6.736, 3.175, 17.433], [3.953, 1.818, 8.358], [4.055, 1.643, 12.539], [2.821, 0.724, 5.85], [2.079, 2.79, 11.011], [9.991, 2.781, 5.69], [2.366, 8.402, 12.769], [9.069, 2.975, 8.16], [6.598, 10.329, 16.052], [6.768, 6.92, 7.41], [9.789, 1.638, 8.717], [0.836, 6.633, 6.67], [3.104, 1.536, 11.252], [7.237, 9.408, 7.165], [4.542, 9.011, 11.401], [10.142, 1.794, 10.262], [1.474, 3.715, 18.098], [3.229, 7.18, 5.597], [1.272, 0.677, 5.336], [4.957, 6.894, 14.062], [6.977, 1.071, 15.002], [6.237, 8.576, 9.436], [9.141, 1.635, 16.318], [9.141, 5.387, 20.026], [9.3, 3.646, 17.98], [10.192, 5.393, 23.704], [2.135, 5.398, 23.743], [7.703, 3.65, 21.935], [2.578, 1.822, 18.235], [0.987, 0.143, 23.323], [9.194, 7.291, 18.066], [10.229, 3.642, 21.746], [2.136, 8.892, 23.743], [2.326, 2.585, 16.035], [4.936, 5.404, 23.684], [9.558, 5.615, 13.22], [3.567, 8.897, 22.208], [0.155, 0.108, 19.664], [2.614, 5.46, 18.411], [3.915, 8.92, 19.981], [4.938, 1.904, 23.686], [1.439, 7.052, 18.06], [10.229, 7.144, 21.747], [4.978, 7.149, 21.726], [9.12, 2.029, 20.06], [6.455, 1.88, 19.666], [8.82, 5.4, 22.231], [9.656, 3.996, 14.471], [8.819, 1.9, 22.23], [0.987, 7.145, 23.325], [7.705, 7.152, 21.935], [6.228, 0.152, 23.318], [4.937, 8.902, 23.682], [2.585, 8.855, 18.022], [0.988, 3.644, 23.325], [2.449, 0.144, 21.925], [4.977, 3.648, 21.73], [3.858, 1.945, 19.986], [9.147, 8.822, 20.135], [3.997, 7.115, 18.185], [6.229, 3.651, 23.318], [4.291, 3.631, 17.94], [6.476, 9.05, 19.824], [7.377, 5.402, 23.748], [1.181, 8.887, 19.699], [2.451, 3.648, 21.928], [10.192, 8.9, 23.702], [8.015, 8.911, 18.444], [2.609, 4.457, 13.989], [2.139, 1.894, 23.742], [6.593, 7.514, 17.883], [6.229, 7.152, 23.315], [6.36, 5.345, 19.555], [5.685, 4.811, 12.688], [5.345, 7.253, 19.637], [0.03, 3.725, 19.675], [1.423, 0.184, 17.897], [3.568, 1.897, 22.211], [7.38, 1.904, 23.753], [7.701, 0.154, 21.936], [5.331, 3.613, 19.74], [7.377, 8.903, 23.748], [3.567, 5.399, 22.21], [5.196, 0.162, 19.57], [2.448, 7.147, 21.923], [8.819, 8.903, 22.229], [9.152, 0.112, 18.35], [3.869, 5.288, 20.061], [2.915, 8.285, 16.094], [4.976, 0.15, 21.729], [10.197, 1.894, 23.699], [10.227, 0.14, 21.744], [0.03, 7.122, 19.622], [8.1, 1.873, 18.301], [1.181, 1.884, 19.766], [3.991, 9.951, 13.863], [3.915, 0.189, 18.028], [3.045, 5.253, 16.311], [5.82, 2.814, 13.195], [7.684, 6.197, 13.778], [0.1, 3.235, 16.115], [6.653, 0.184, 17.674], [0.008, 8.792, 12.916], [2.442, 6.73, 14.277], [1.18, 5.409, 19.939], [9.663, 2.239, 12.281], [6.431, 7.292, 11.839], [0.326, 4.209, 12.172], [2.562, 8.044, 10.077], [7.867, 5.515, 18.005], [5.036, 7.354, 16.174], [0.303, 6.786, 14.105]]}, "structure_after_r2SCAN": {"cell_angstrom": [10.5, 10.5, 29.0], "elements": "Si O O O O O Si O O O O O Si Si O Si O O O Si O O O Si O Si Si Si O O Si Si O Si Si Si O O O Si Si O Si O O Si O O O O O Si O Si O O O O Si O Si O Si O O O O O O O O O O O O O O O Hf Hf O O O O O Hf Hf Hf Hf O O O O O O O Hf O Hf Hf O Hf O Hf Hf O O O O O Hf O O O O O O Hf O O O Hf O O Hf Hf O Hf O O Hf O Hf Hf O Hf O O O O O O Hf Hf O Na O O Dy O Dy O Na Dy O Dy O O O Dy Dy O", "tags": "110111110011111110000100100001110110001000001000001010101010001011100111111222121221212111212211212222212221112112122112121111122212212211122211111111111111111111", "positions_angstrom": [[6.376, 6.262, 12.806], [6.092, 9.35, 15.194], [5.498, 1.942, 7.816], [5.371, 3.42, 14.879], [10.133, 0.444, 13.464], [4.69, 6.715, 10.006], [3.112, 6.583, 9.627], [6.762, 5.319, 16.086], [8.62, 5.064, 6.717], [3.021, 6.167, 8.023], [2.392, 0.102, 11.234], [7.919, 2.335, 12.068], [5.547, 7.959, 10.621], [9.312, 0.55, 14.802], [0.284, 4.705, 9.783], [3.72, 3.859, 15.118], [9.775, 6.612, 11.351], [2.45, 4.68, 5.814], [6.457, 4.384, 8.046], [3.416, 8.642, 6.278], [3.221, 0.674, 7.456], [8.494, 5.954, 9.116], [1.993, 8.897, 7.074], [6.089, 3.212, 6.994], [8.849, 9.599, 15.574], [8.752, 9.887, 7.339], [2.376, 6.126, 6.508], [6.188, 8.374, 7.829], [5.011, 3.895, 5.991], [4.023, 1.632, 9.925], [1.358, 4.348, 10.963], [2.994, 9.065, 11.314], [9.232, 0.253, 6.039], [9.962, 6.158, 9.802], [6.22, 3.84, 16.25], [0.744, 7.982, 7.6], [3.233, 3.182, 7.809], [9.786, 8.64, 7.511], [0.491, 7.233, 9.075], [7.53, 5.58, 7.833], [8.826, 3.444, 6.618], [0.48, 1.343, 7.657], [0.002, 1.269, 6.097], [3.533, 9.895, 5.247], [2.52, 5.484, 10.705], [3.462, 3.5, 6.21], [7.404, 2.807, 6.146], [4.726, 8.61, 7.211], [8.807, 0.345, 8.658], [3.287, 2.171, 5.303], [7.507, 3.079, 16.845], [3.953, 1.818, 8.358], [4.089, 1.683, 12.538], [2.821, 0.724, 5.85], [2.071, 2.859, 11.124], [9.991, 2.781, 5.69], [2.508, 8.456, 12.714], [9.069, 2.975, 8.16], [7.268, 10.239, 15.683], [6.768, 6.92, 7.41], [9.789, 1.638, 8.717], [0.836, 6.633, 6.67], [3.116, 1.591, 11.268], [7.237, 9.408, 7.165], [4.627, 9.107, 11.347], [10.302, 1.761, 10.194], [2.235, 3.798, 17.635], [3.229, 7.18, 5.597], [1.272, 0.677, 5.336], [5.045, 6.71, 13.688], [7.676, 0.991, 14.702], [6.278, 8.683, 9.398], [9.951, 1.594, 15.854], [9.999, 5.407, 19.56], [10.071, 3.61, 17.557], [11.094, 5.407, 23.233], [3.037, 5.413, 23.272], [8.605, 3.665, 21.464], [3.392, 1.818, 17.797], [1.889, 0.157, 22.853], [9.996, 7.272, 17.574], [11.131, 3.656, 21.276], [3.038, 8.906, 23.272], [3.186, 2.453, 15.8], [5.838, 5.419, 23.214], [9.702, 5.81, 13.279], [4.469, 8.912, 21.738], [0.953, 0.132, 19.18], [3.42, 5.49, 18.021], [4.767, 8.935, 19.538], [5.84, 1.918, 23.216], [2.23, 7.049, 17.621], [11.131, 7.159, 21.276], [5.88, 7.164, 21.256], [9.974, 2.019, 19.603], [7.309, 1.9, 19.204], [9.722, 5.414, 21.76], [9.712, 4.481, 14.844], [9.721, 1.915, 21.76], [1.889, 7.159, 22.855], [8.607, 7.166, 21.465], [7.13, 0.167, 22.848], [5.838, 8.916, 23.212], [3.376, 8.895, 17.678], [1.89, 3.658, 22.855], [3.351, 0.159, 21.454], [5.878, 3.662, 21.259], [4.725, 1.956, 19.539], [9.988, 8.82, 19.65], [4.787, 7.157, 17.753], [7.131, 3.666, 22.847], [5.11, 3.573, 17.488], [7.32, 9.006, 19.365], [8.278, 5.416, 23.277], [2.002, 8.896, 19.27], [3.353, 3.662, 21.457], [11.094, 8.915, 23.232], [8.825, 8.879, 17.943], [2.583, 4.347, 14.111], [3.04, 1.908, 23.272], [7.385, 7.498, 17.361], [7.131, 7.166, 22.844], [7.246, 5.312, 18.962], [6.108, 4.801, 12.207], [6.219, 7.213, 19.134], [0.844, 3.751, 19.212], [2.21, 0.181, 17.473], [4.47, 1.911, 21.74], [8.281, 1.918, 23.282], [8.603, 0.168, 21.466], [6.194, 3.615, 19.263], [8.278, 8.918, 23.278], [4.469, 5.414, 21.74], [6.042, 0.148, 19.108], [3.35, 7.162, 21.453], [9.721, 8.917, 21.758], [9.914, 0.118, 17.897], [4.766, 5.312, 19.601], [3.569, 8.333, 15.704], [5.878, 0.165, 21.259], [11.098, 1.908, 23.228], [11.129, 0.155, 21.273], [0.821, 7.114, 19.15], [8.903, 1.88, 17.84], [2.007, 1.914, 19.307], [4.152, 9.987, 13.978], [4.701, 0.184, 17.605], [3.906, 5.289, 15.958], [6.052, 2.801, 12.684], [7.758, 6.384, 13.698], [0.829, 3.308, 15.676], [7.366, 0.133, 17.287], [0.167, 8.797, 12.504], [2.694, 6.845, 14.205], [2.033, 5.428, 19.546], [9.922, 2.239, 12.133], [6.615, 7.408, 11.659], [0.402, 4.32, 12.314], [2.61, 8.115, 10.041], [8.687, 5.494, 17.283], [5.691, 7.244, 15.697], [0.52, 6.962, 14.044]]}, "notes_on_the_results": {"known_limit": "Where our DFT code holds a lanthanide's 4f shell in the core, it uses pslibrary's PAW files with an added f projector. That projector was set by agreement with VASP, so a repeat in VASP isn't wholly independent. "}, "run_times": ["melt and quench of 2 cells with the learned potential PET-MAD, 64 runs (162 atoms): 2,286 to 7,151 s each on 4 vCPUs (AMD EPYC, Intel Xeon).", "r²SCAN relaxation in our DFT code, 127 runs (162 atoms): 120 to 1,140 s each on 16 vCPUs (AMD EPYC, Intel Xeon).", "HSE06 single point in our DFT code, 4 runs (162 atoms): 818 to 1,476 s each on 16 vCPUs (Intel Xeon)."]}